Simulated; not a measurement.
{"formula": "La2Pt3CuZn4", "space_group": "P-4m2", "property": "Bader charges", "method": {"name": "r²SCAN, with Bader's analysis of the density", "program": "our DFT code", "known_error": "In our tests on over 100 crystals, our DFT code's and VASP's mean charges of an element differed by 0.01 e in the median, and by about 0.3 e at most, in perchlorates, where our DFT code's match a calculation with all the electrons."}, "notes": ["Sites are numbered by element in the order of the structure's list, and are given only where an element's atoms differ by 0.05 e or more.", "A Bader charge is not an oxidation state: in a salt it's usually smaller, and in an alloy it also counts how the atoms share the space.", "Our own script averages the atoms' charges, and gives any maximum of the density on a bond between two like atoms of a non-metal or metalloid to those atoms.", "Electrons between the atoms, as in an electride, count as an atom's unless the density has a maximum there.", "The values leave out spin–orbit coupling."], "structure": {"cell": {"a": 4.188, "c": 10.84}, "sites": [["La", "2g", 0, 0.5, 0.2474], ["Pt", "1a", 0, 0, 0], ["Pt", "2g", 0, 0.5, 0.6401], ["Cu", "1b", 0.5, 0.5, 0], ["Zn", "1c", 0.5, 0.5, 0.5], ["Zn", "1d", 0, 0, 0.5], ["Zn", "2g", 0, 0.5, 0.8752]], "relaxed_in": "r²SCAN", "starting_structure": "a calculated one from the Alexandria database"}, "values": {"mean_charges_e": {"La": 1.65, "Pt": -1.33, "Cu": -0.17, "Zn": 0.22}, "charges_of_unlike_sites_e": {"Pt1": -1.16, "Pt2": -1.41, "Zn1": 0.32, "Zn2": 0.32, "Zn3": 0.11}, "mean_basin_volumes_Å3": {"La": 21.4, "Pt": 25.1, "Cu": 15.6, "Zn": 14.1}}, "ground_state": {"method": "r²SCAN", "program": "our DFT code", "energy_above_hull_meV_per_atom": 52, "magnetic_order": "none"}, "run_times": {"this_property": ["Our DFT code, r²SCAN single point with Bader charges (10 atoms, 432 k-points): 47 s on 4 vCPUs (AMD EPYC)."]}}